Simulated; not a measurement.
{"formula": "Rh10BP4", "space_group": "R-3m", "property": "electric field gradients and quadrupole couplings", "method": {"name": "r²SCAN", "program": "dft", "known_error": "In our tests on 74 crystals, 83 quadrupole couplings of various elements lay typically 10% from the measured ones, and within 25% four times in five, though small ones can be far off."}, "notes": ["The gradients are for atoms at rest. Vzz is the tensor's principal value of largest size. A coupling is the size of eQVzz/h, for the isotope's tabulated quadrupole moment Q (Stone, IAEA, INDC(NDS)-0833, 2021). A site's number counts its element's sites in the structure's order."], "values": {"sites": {"Rh1": {"Vzz_1e21_V_per_m2": -0.32, "asymmetry": 0.0}, "Rh2": {"Vzz_1e21_V_per_m2": null}, "Rh3": {"Vzz_1e21_V_per_m2": 1.5, "asymmetry": 0.0}, "Rh4": {"Vzz_1e21_V_per_m2": 8.96, "asymmetry": 0.0}, "Rh5": {"Vzz_1e21_V_per_m2": -0.41, "asymmetry": 0.0}, "B": {"Vzz_1e21_V_per_m2": -0.48, "asymmetry": 0.0, "Vzz_axis": "along c (towards a neighbouring Rh)", "isotope": "11B", "quadrupole_coupling_size_MHz": 0.473, "highest_NQR_line_MHz": 0.237}, "P1": {"Vzz_1e21_V_per_m2": -0.09, "asymmetry": 0.0}, "P2": {"Vzz_1e21_V_per_m2": -0.8, "asymmetry": 0.0}}}, "structure": {"cell": {"a": 3.902, "c": 46.186}, "sites": [["Rh", "6c", 0, 0, 0.0468], ["Rh", "6c", 0, 0, 0.1495], ["Rh", "6c", 0, 0, 0.2524], ["Rh", "6c", 0, 0, 0.347], ["Rh", "6c", 0, 0, 0.4485], ["B", "3a", 0, 0, 0], ["P", "6c", 0, 0, 0.201], ["P", "6c", 0, 0, 0.3967]], "relaxed_in": "r²SCAN", "starting_structure": "a calculated one, made by putting other elements into a structure from the Materials Project or the Crystallography Open Database and relaxing it with the learned potential PET-OMat"}, "ground_state": {"method": "r²SCAN", "program": "dft", "energy_above_hull_meV_per_atom": 38, "magnetic_order": "none"}, "notes_on_the_results": {"notes": ["In 10²¹ V/m², Vzz comes out as +0.01 (asymmetry 0.00) at Rh2. That isn't given as a value, since it changes much with the k-points.", "By Löwdin's projections, B's p orbital along the axis of Vzz holds 0.86 electrons, and the two across it 0.82 each on average. These counts move charge from anions to cations, so they compare only between sites with like neighbours, and to about 0.03 electron. In our tests an imbalance of under 0.2 electron followed the gradient poorly.", "At Rh1, Rh3, Rh4, Rh5, P1 and P2, a coarser mesh of k-points may change the gradient by up to a quarter, or by 0.04 × 10²¹ V/m² where it is small."]}, "run_times": {"this_property": ["r²SCAN single point with electric field gradients, 2 runs (15 atoms): 12 s (1,024 k-points) and 13 s (578 k-points) on 16 vCPUs (AMD EPYC).", "r²SCAN single point (15 atoms, 578 k-points): 11 s on 16 vCPUs (AMD EPYC).", "Together these used 9.6 vCPU-minutes."]}}